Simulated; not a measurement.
{"formula": "FeSi4P4", "space_group": "P1", "property": "lattice thermal conductivity", "of": {"temperature_K": 600}, "method": {"name": "the phonons' Boltzmann equation with three-phonon, four-phonon and isotope scattering, and wave-like tunnelling between branches, on forces from r²SCAN", "program": "The DFT code, phono3py 4.13 and FourPhonon 1.3, with our own scripts for the force constants", "known_error": "In our test of r²SCAN near 300 K on 44 crystals that are bonded in three dimensions, it lay typically 13% above single crystals' measured values and 50% above polycrystals', and one in ten was off by a factor of 2."}, "notes": ["The crystal is taken as perfectly ordered, and any mixing of its elements on one kind of site, as in a solid solution, would usually lower the conductivity, and greatly if their masses differ widely.", "The conductivity is a mean over directions, for the perfect lattice as it is at 0 K, whether or not that survives to this temperature.", "The force constants were fitted to the forces in 296 randomly displaced supercells, with Born charges found by perturbation theory with r²SCAN.", "The strongest bonds set the cubic forces' share, which says little of a loosely held atom.", "The carriers' medians are weighted by the heat that each mode carries, and that of the free path needn't be the product of the other two. These medians follow whichever modes still carry the heat, so more scattering can raise them.", "Branches are counted from the lowest at each wavevector.", "The phonons' mesh has 1,089 wavevectors, and a listed mode's share of the heat is that of all its equivalent wavevectors together. The modes nearest Γ also stand for the longer waves that the mesh misses, so their shares, and those of the lowest frequencies, depend on the mesh.", "Tunnelling between branches is in the conductivity, and is left out of the shares of the heat and of the medians.", "The grains' walls are taken to scatter every phonon.", "An element's sites are numbered in the order in which the structure lists them.", "Wavevectors q are in the reciprocal axes of the conventional cell.", "The remaining notes are on the crystal's structure and ground state.", "The gap in r²SCAN is typically 20 to 30% too narrow, by our tests."], "structure": {"cell": {"a": 4.873, "b": 5.545, "c": 6.06, "alpha": 85.34, "beta": 68.37, "gamma": 70.39}, "sites": [["Fe", "1a", 0, 0, 0], ["Si", "1a", 0.2385, 0.3382, 0.431], ["Si", "1a", 0.3458, 0.5999, 0.8853], ["Si", "1a", 0.681, 0.7771, 0.2165], ["Si", "1a", 0.8473, 0.9715, 0.6973], ["P", "1a", 0.1568, 0.0112, 0.3092], ["P", "1a", 0.3296, 0.2194, 0.7686], ["P", "1a", 0.6341, 0.3998, 0.1177], ["P", "1a", 0.7637, 0.6423, 0.5646]], "relaxed_in": "r²SCAN", "starting_structure": "a calculated one from the Materials Project"}, "values": {"conductivity_W_per_m_K": 19, "conductivity_by_axis_W_per_m_K": {"a": 20, "b": 19, "c": 20}, "principal_conductivities_W_per_m_K": [18, 19, 21], "isotopically_pure_conductivity_W_per_m_K": 20, "conductivity_in_100_nm_grains_W_per_m_K": 11, "frequency_below_which_heat_is_carried_in_100_nm_grains_cm-1": {"50%": 137, "90%": 235}, "percent_of_heat_by_the_lowest_three_branches_in_100_nm_grains": 72, "lattice_thermal_diffusivity_mm2_per_s": 7.9, "isochoric_heat_capacity_MJ_per_m3_K": 2.45, "heat_carriers": {"median_free_path_nm": 64, "median_speed_km_per_s": 4.6, "median_lifetime_ps": 13, "percent_of_heat_capacity_that_carries_half_the_heat": 1.4}, "frequency_below_which_heat_is_carried_cm-1": {"50%": 110, "90%": 207}, "percent_of_heat_by_frequency_cm-1": {"0 to 50": 13, "50 to 75": 17, "75 to 100": 13, "100 to 125": 16, "125 to 150": 15, "150 to 175": 10, "175 to 200": 5, "200 to 225": 4, "225 to 250": 3, "over 250": 5}, "percent_of_heat_by_branch": {"1": 37, "2": 24, "3": 20, "4": 4, "5": 2, "6": 3, "7 to 27": 9}, "modes_that_carry_the_most_heat": [{"branch": 1, "at": "q = (0, 0, 1/9)", "equivalent_wavevectors": 2, "frequency_cm-1": 34, "speed_km_per_s": 5.8, "lifetime_ps": 82, "percent_of_heat": 1.4}, {"branch": 1, "at": "q = (1/11, 0, 0)", "equivalent_wavevectors": 2, "frequency_cm-1": 35, "speed_km_per_s": 5.2, "lifetime_ps": 93, "percent_of_heat": 1.3}, {"branch": 1, "at": "q = (0, 1/11, 0)", "equivalent_wavevectors": 2, "frequency_cm-1": 29, "speed_km_per_s": 5.2, "lifetime_ps": 100, "percent_of_heat": 1.3}, {"branch": 3, "at": "q = (0, 0, 1/9)", "equivalent_wavevectors": 2, "frequency_cm-1": 55, "speed_km_per_s": 8.4, "lifetime_ps": 35, "percent_of_heat": 1.3}, {"branch": 1, "at": "q = (1/11, 0, 1/9)", "equivalent_wavevectors": 2, "frequency_cm-1": 37, "speed_km_per_s": 4.9, "lifetime_ps": 100, "percent_of_heat": 1.2}, {"branch": 3, "at": "q = (1/11, 0, 0)", "equivalent_wavevectors": 2, "frequency_cm-1": 60, "speed_km_per_s": 8.4, "lifetime_ps": 30, "percent_of_heat": 1.1}, {"branch": 1, "at": "q = (1/11, 1/11, 0)", "equivalent_wavevectors": 2, "frequency_cm-1": 36, "speed_km_per_s": 4.9, "lifetime_ps": 79, "percent_of_heat": 1.0}, {"branch": 3, "at": "q = (0, 1/11, 0)", "equivalent_wavevectors": 2, "frequency_cm-1": 51, "speed_km_per_s": 8.8, "lifetime_ps": 28, "percent_of_heat": 1.0}], "heat_capacity_weighted_anharmonic_linewidth_percent_of_frequency": 0.68, "cubic_forces_at_classical_thermal_displacements_percent_of_harmonic": 18, "four_phonon_percent_of_heat_carrying_phonons_scattering": 6, "tunnelling_percent_of_conductivity": 1}, "ground_state": {"method": "r²SCAN", "program": "dft", "energy_above_hull_meV_per_atom": 0, "magnetic_order": "none"}, "notes_on_the_results": {"notes": ["The direction of the lowest principal value lies 37° from the normal to a and c.", "The conductivity would be 6% higher without four-phonon scattering, and unchanged in the relaxation-time approximation.", "Our own correction for the longest sound waves, which phono3py's mesh samples poorly, gives 10% of the conductivity.", "By the fitted force constants, the lowest optical mode at Γ is 210 cm⁻¹, with 51% of its kinetic energy on Si (23% on Si1 and 14% on Si2) and 42% on P (18% on P4 and 13% on P3); and the lowest mode of the waves that double the cell, at q = (0, 0, 1/2), is 134 cm⁻¹, with 34% of its kinetic energy on P (16% on P3), 34% on Si (15% on Si2 and 11% on Si3) and 32% on Fe.", "A separate calculation of its harmonic spectrum, by frozen waves, found no imaginary mode at its own wavevectors."]}, "run_times": {"this_property": ["Drawing of randomly displaced supercells: 2 s on 4 vCPUs (AMD EPYC).", "r²SCAN single point, 208 runs: from 10 s (27 atoms, 12 k-points) to 37 s (45 atoms, 2×2×2 k-mesh) on 4 vCPUs (AMD EPYC), summing to 59 min.", "r²SCAN single point, 92 runs: from 7 s (27 atoms, 36 k-points) to 16 s (45 atoms, 12 k-points) on 16 vCPUs, summing to 14 min.", "r²SCAN DFPT permittivity and Born charges with their ground state (9 atoms, 120 k-points, further k-points of its own for the field's response): 43 s on 16 vCPUs (AMD EPYC).", "phono3py and FourPhonon, phonon Boltzmann transport with three-phonon scattering and randomly sampled four-phonon processes, after a fit of force constants to given forces (9 atoms, 1,089 three-phonon q-points): 10 min on 16 vCPUs (Intel Xeon).", "Together these used 11 vCPU-hours."]}}